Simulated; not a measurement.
{"formula": "Sc5Au6Al", "space_group": "Immm", "property": "plasma frequency and Fermi velocity", "method": {"name": "r²SCAN", "program": "The DFT code and BoltzTraP2 26.3.1", "known_error": "In our tests on 28 metals, its plasma frequencies missed the measured ones by 13% in the median and were mostly too high, most of all in the magnets Fe and FeSn, at 1.7 and 2.6 times the measured."}, "notes": ["BoltzTraP2 interpolated the bands from 1173 irreducible k-points. The sums over the Fermi surface are at 300 K, without spin–orbit coupling. The plasma frequency is Drude's, unscreened. All electrons are taken to have one mean free path λ, which isn't calculated. Correlations that make electrons heavier are left out."], "values": {"plasma_frequency_eV": 3.57, "rms_fermi_velocity_1e5_m_per_s": 4.15, "resistivity_times_mean_free_path_1e-16_ohm_m2": 17.6, "lowest_plasma_frequency_eV": 2.97, "highest_plasma_frequency_eV": 4.44, "resistivity_times_mean_free_path_along_best_axis_1e-16_ohm_m2": 11.3, "resistivity_times_mean_free_path_along_worst_axis_1e-16_ohm_m2": 26.3}, "structure": {"cell": {"a": 4.677, "b": 6.829, "c": 14.071}, "sites": [["Sc", "2a", 0, 0, 0], ["Sc", "4i", 0, 0, 0.3273], ["Sc", "4j", 0.5, 0, 0.1681], ["Au", "4h", 0, 0.2437, 0.5], ["Au", "8l", 0, 0.2698, 0.1547], ["Al", "2d", 0.5, 0, 0.5]], "relaxed_in": "r²SCAN", "starting_structure": "a calculated one from the Alexandria database"}, "ground_state": {"method": "r²SCAN", "program": "dft", "energy_above_hull_meV_per_atom": 49, "magnetic_order": "none"}, "notes_on_the_results": {"notes": ["The plasma frequency is 4.44 eV along b, 3.13 along a and 2.97 along c, with a root mean square of 3.57. On their own k-mesh, these sums have 0.53 states per eV and atom at the Fermi level.", "The resistivity times λ is 11.3 × 10⁻¹⁶ Ω m² along b, 23.0 along a and 26.3 along c, with a harmonic mean of 17.6."]}, "run_times": {"this_property": ["r²SCAN single point with band energies, 8 runs (12 atoms, 192 k-points): from 11 s (bands at 65 k-points) to 29 s (bands at 586 k-points) on 16 vCPUs, summing to 3.1 min.", "BoltzTraP2, band interpolation and Boltzmann transport, 4 runs (12 atoms): from 3 s (7 bands, 65 irreducible k-points) to 9 s (8 bands, 1,173 irreducible k-points) on 4 vCPUs (AMD EPYC), summing to 21 s.", "Together these used 51 vCPU-minutes."]}}